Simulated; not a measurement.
{"formula": "WO3", "space_group": "P2_1/c", "property": "relaxed structure and ground state", "method": {"name": "vdW-DF3-opt2", "program": "VASP 6.6.1", "in_general": "The crystal is relaxed with density functional theory in VASP, a plane-wave PAW code, using vdW-DF3-opt2, a nonlocal van der Waals functional, with spin. DFT starts from a learned potential's guess (PET-MAD or PET-OMat) where that lies near the starting structure, and from the starting structure too where the guess goes far. A few collinear magnetic orders are tried wherever a moment survives, and the relaxation keeps the starting symmetry unless such an order lowers it. All this is at 0 K, for perfectly ordered crystals, without zero-point energy, spin–orbit coupling or a Hubbard U. VASP gives the energies, forces and stresses, and our own optimiser moves the atoms and the cell, with the stress corrected for the finite cutoff."}, "values": {"volume_Å3_per_atom": 13.14, "density_g_per_cm3": 7.33, "formation_energy_eV_per_atom": -2.306, "band_gap_eV": 1.76, "least_direct_gap_eV": 1.76, "magnetic_order": "none"}, "structure": {"cell": {"a": 7.457, "b": 7.407, "c": 10.524, "beta": 133.68}, "sites": [["W", "4e", 0.0462, 0.0148, 0.2787], ["W", "4e", 0.4861, 0.5093, 0.7184], ["O", "4e", 0.0193, 0.2456, 0.7215], ["O", "4e", 0.2092, 0.0338, 0.9947], ["O", "4e", 0.2207, 0.0407, 0.5071], ["O", "4e", 0.2821, 0.5426, 0.2874], ["O", "4e", 0.2921, 0.5415, 0.7884], ["O", "4e", 0.4947, 0.7447, 0.2073]], "relaxed_in": "vdW-DF3-opt2", "starting_structure": "a measured one from the Crystallography Open Database", "before_relaxation": {"space_group": "P2_1/c", "cell": {"a": 7.306, "b": 7.54, "c": 10.527, "beta": 133.06}, "sites": [["W", "4e", 0.0269, 0.0353, 0.2807], ["W", "4e", 0.4606, 0.5269, 0.7141], ["O", "4e", 0.0219, 0.2432, 0.7318], ["O", "4e", 0.2088, 0.016, 0.9944], ["O", "4e", 0.2219, 0.0383, 0.5046], ["O", "4e", 0.2813, 0.5364, 0.2839], ["O", "4e", 0.2919, 0.535, 0.7894], ["O", "4e", 0.4992, 0.7395, 0.2152]]}}, "measured": ["Measured at an unlisted temperature: a = 7.306 Å, b = 7.540 Å, c = 10.527 Å and β = 133.06° (Loopstra and Rietveld, Acta Crystallographica B 25, 1420, 1969; COD 2106382). The relaxed volume is 0.8% smaller. In the measured cell, the relaxed fractional coordinates put every atom within 0.22 Å of its measured place."], "notes_on_the_results": {"notes": ["Relaxed WO₃: space group P2_1/c, 32 atoms in the primitive cell, 13.14 Å³ per atom, 7.33 g/cm³", "Neighbours: W1 and W2 have 6 O at 1.79 to 2.11 Å [WO₆ octahedron, uneven bonds, angles 79 to 100°]. O1 and O6 have 2 W at 1.83 to 2.00 Å (155° apart). O2, O3, O4 and O5 have 2 W (1 at 1.79 to 1.81 and 1 at 2.04 to 2.11 Å) (153 to 159° apart). The shortest W–W distance is 3.74 Å.", "DFT ends in this structure both from the starting structure and from a learned potential's guess.", "Formation energy: −2.306 eV per atom, from bcc W (space group Im-3m) and O₂ molecules.", "Magnetism: no moments survive from a start with parallel spins.", "Band gap (vdW-DF3-opt2): 1.76 eV, direct, at Γ."]}, "run_times": {"this_calculation": ["The learned potential PET-MAD, first guess at the structure, which DFT may not use (32 atoms): 19 s on 4 vCPUs (Intel Xeon).", "VASP, vdW-DF3-opt2 single point, 3 runs (32 atoms): from 2.8 min to 5.7 min (both of those: 16 k-points, spin-polarised, light settings) on 32 vCPUs, summing to 12 min.", "The learned potential PET-OMat, finite-difference Hessian to precondition DFT's relaxation, 3 runs (32 atoms): 12 to 14 s each on 4 vCPUs (Intel Xeon), summing to 39 s.", "VASP, vdW-DF3-opt2 relaxation, 3 runs (32 atoms): from 7.0 min (16 k-points, 11 steps) to 26 min (16 k-points, 17 steps) on 32 vCPUs (AMD EPYC), summing to 41 min.", "VASP, vdW-DF3-opt2 single point with band energies (32 atoms, 3×3×3 k-mesh, bands at 51 k-points): 16 min on 32 vCPUs (Intel Xeon).", "Together these used 37 vCPU-hours."]}}